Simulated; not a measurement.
{"formula": "Rb2AgPdF6", "space_group": "Fm-3m", "property": "plasma frequency and Fermi velocity", "method": {"name": "r²SCAN", "program": "The DFT code and BoltzTraP2 26.3.1", "known_error": "In our tests on 28 metals, its plasma frequencies missed the measured ones by 13% in the median and were mostly too high, most of all in the magnets Fe and FeSn, at 1.7 and 2.6 times the measured."}, "notes": ["BoltzTraP2 interpolated the bands from 120 irreducible k-points. The sums over the Fermi surface are at 300 K, without spin–orbit coupling. The plasma frequency is Drude's, unscreened. All electrons are taken to have one mean free path λ, which isn't calculated. Correlations that make electrons heavier are left out.", "These are the figures of the magnetic order that is given, and can change much with that order.", "The remaining notes are on the crystal's structure and ground state.", "Without a U, r²SCAN can turn an insulating oxide or halide with moments into a metal.", "r²SCAN can give a metal moments that are too large, or that the real one lacks, and can choose the wrong order."], "caution": "The crystal's structure or ground state is in some doubt; see the notes after the results.", "structure": {"cell": {"a": 8.675}, "sites": [["Rb", "8c", 0.25, 0.25, 0.25], ["Ag", "4a", 0, 0, 0], ["Pd", "4b", 0.5, 0.5, 0.5], ["F", "24e", 0.2616, 0, 0]], "relaxed_in": "r²SCAN", "starting_structure": "a calculated one from the Materials Project"}, "values": {"plasma_frequency_eV": 1.94, "rms_fermi_velocity_1e5_m_per_s": 4.28, "resistivity_times_mean_free_path_1e-16_ohm_m2": 59.0, "spin_polarisation_of_current_percent": 100}, "ground_state": {"method": "r²SCAN", "program": "dft", "energy_above_hull_meV_per_atom": 0, "magnetic_order": "ferromagnetic"}, "notes_on_the_results": {"notes": ["The mean plasma frequency is 1.94 eV for the majority spin and 0.00 eV for the minority spin, which add in squares. In these sums the two spins have 0.13 and 0.00 states per eV and atom. With one relaxation time, the current's spin polarisation is 100%, in favour of the majority spin.", "The remaining notes are on the crystal's structure and ground state.", "The Pd ions lie on a symmetry axis and, by a rough count from the net moment, may have their d level partly filled. Uniform strains that split it led to no clearly lower state, but no run started from a Jahn–Teller distortion that alternates from ion to ion. So r²SCAN could have missed a gap that needs such a distortion, or an order of the orbitals or charges."]}, "run_times": {"this_property": ["r²SCAN single point with band energies (10 atoms, 8×8×8 k-mesh, bands at 22 k-points, spin-polarised): 26 s on 4 vCPUs (Intel Xeon).", "r²SCAN single point with band energies, 4 runs (10 atoms, 8×8×8 k-mesh, spin-polarised): from 9 s (bands at 120 k-points) to 29 s (bands at 320 k-points) on 16 vCPUs, summing to 72 s.", "BoltzTraP2, band interpolation and Boltzmann transport, 3 runs (10 atoms, 2 bands): from 3 s (22 irreducible k-points) to 3 s (120 irreducible k-points) on 4 vCPUs (Intel Xeon), summing to 9 s.", "Together these used 22 vCPU-minutes."]}}